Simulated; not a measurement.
{"series": "The resistance of grain boundaries in Al (fcc): symmetric tilt about [11-2]", "what_changes": "the tilt angle, which is 0° on (1-10). A member keeps its usual name, which may be another description of the same boundary.", "about": "These values are gathered from the members' own records, and the series may have further members that aren't given here. A pair of members is compared in the methods that have both. The methods disagree on it if two put it in opposite orders, each by more than any stated margin, and it's otherwise too close to tell if one is within that margin. Signs are counted likewise. A percentage is null where the mean size is within the margin. Agreement between methods doesn't show that they're right.", "quantities": [{"quantity": "the specific resistance at 300 K, in fΩ m²", "methods_and_checks": ["Landauer transmission from plane-wave DFT, in r²SCAN, PBEsol and LAK (the meta-GGA of Lebeda, Aschebrock and Kümmel), across one flat, ordered boundary that r²SCAN relaxed from potentials' proposals. The resistance leaves out the perfect crystals' ballistic one. This method missed its lab check. As a share of what measured polycrystals show for each boundary crossed, which is itself uncertain by up to twofold, the median resistance of clean coincidence boundaries was about 90% in Al, 20% in Cu and 20% in Ni. Against less certain measurements it was about 50% in Au and 80% in Mo. Aluminium's coherent twin resisted 9 times as much as in its one measurement, in each of two programs. Earlier studies by this method missed too, as real boundaries in bulk metals resisted more than the calculated ones."], "members": [{"member": "Σ75 (7-51)[11-2] symmetric tilt boundary, at 23.1°", "r²SCAN": 0.365, "PBEsol": 0.318, "LAK": 0.376}, {"member": "Σ53 (6-41)[11-2] symmetric tilt boundary, at 27.5°", "r²SCAN": 0.386, "PBEsol": 0.331, "LAK": 0.399}, {"member": "Σ55 (9-52)[11-2] symmetric tilt boundary, at 38.6°", "r²SCAN": 0.343, "PBEsol": 0.311, "LAK": 0.35}, {"member": "Σ21 (4-21)[11-2] symmetric tilt boundary, at 44.4°", "r²SCAN": 0.315, "PBEsol": 0.284, "LAK": 0.325}, {"member": "Σ31 (7-32)[11-2] symmetric tilt boundary, at 52.2°", "r²SCAN": 0.302, "PBEsol": 0.268, "LAK": 0.312}, {"member": "Σ11 (113)[1-10] symmetric tilt boundary, at 63.0°", "r²SCAN": 0.348, "PBEsol": 0.291, "LAK": 0.362}, {"member": "Σ77 (8-23)[11-2] symmetric tilt boundary, at 72.6°", "r²SCAN": 0.294, "PBEsol": 0.261, "LAK": 0.303}, {"member": "Σ15 (5-12)[11-2] symmetric tilt boundary, at 78.5°", "r²SCAN": 0.305, "PBEsol": 0.271, "LAK": 0.314}, {"member": "Σ59 (7-13)[11-2] symmetric tilt boundary, at 85.1°", "r²SCAN": 0.356, "PBEsol": 0.315, "LAK": 0.366}, {"member": "Σ49 (9-14)[11-2] symmetric tilt boundary, at 88.8°", "r²SCAN": 0.374, "PBEsol": 0.33, "LAK": 0.385}, {"member": "Σ5 (210)[001] symmetric tilt boundary, at 101.5°", "r²SCAN": 0.436, "PBEsol": 0.385, "LAK": 0.449}, {"member": "Σ33 (714)[11-2] symmetric tilt boundary, at 117.0°", "r²SCAN": 0.389, "PBEsol": 0.347, "LAK": 0.399}, {"member": "Σ35 (513)[11-2] symmetric tilt boundary, at 122.9°", "r²SCAN": 0.346, "PBEsol": 0.313, "LAK": 0.353}, {"member": "Σ93 (825)[11-2] symmetric tilt boundary, at 127.8°", "r²SCAN": 0.361, "PBEsol": 0.32, "LAK": 0.371}, {"member": "Σ7 (321)[-111] symmetric tilt boundary, at 135.6°", "r²SCAN": 0.377, "PBEsol": 0.326, "LAK": 0.39}, {"member": "Σ83 (735)[11-2] symmetric tilt boundary, at 143.8°", "r²SCAN": 0.405, "PBEsol": 0.35, "LAK": 0.42}, {"member": "Σ29 (423)[11-2] symmetric tilt boundary, at 149.6°", "r²SCAN": 0.43, "PBEsol": 0.363, "LAK": 0.449}, {"member": "Σ25 (534)[11-2] symmetric tilt boundary, at 156.9°", "r²SCAN": 0.376, "PBEsol": 0.323, "LAK": 0.389}, {"member": "Σ77 (645)[11-2] symmetric tilt boundary, at 161.4°", "r²SCAN": 0.349, "PBEsol": 0.299, "LAK": 0.362}, {"member": "Σ55 (756)[11-2] symmetric tilt boundary, at 164.5°", "r²SCAN": 0.32, "PBEsol": 0.275, "LAK": 0.332}, {"member": "Σ3 (111)[1-10] symmetric tilt boundary, at 180°", "r²SCAN": 0.136, "PBEsol": 0.132, "LAK": 0.134}], "agreement": {"margin": 0.005, "all methods": {"on_each_member's_sign": {"agree": 21, "disagree": 0}, "on_each_pair's_order": {"agree": 183, "disagree": 5, "too_close_to_tell": 22}}, "PBEsol against r²SCAN": {"on_each_member's_sign": {"agree": 21, "disagree": 0}, "on_each_pair's_order": {"agree": 186, "disagree": 1, "too_close_to_tell": 23}, "mean_difference": -0.0429, "mean_absolute_difference_as_percent_of_the_mean_size": 12.3, "mean_absolute_difference_in_changes_between_members_as_percent_of_their_mean_size": 23.0}, "LAK against r²SCAN": {"on_each_member's_sign": {"agree": 21, "disagree": 0}, "on_each_pair's_order": {"agree": 194, "disagree": 0, "too_close_to_tell": 16}, "mean_difference": 0.0108, "mean_absolute_difference_as_percent_of_the_mean_size": 3.2, "mean_absolute_difference_in_changes_between_members_as_percent_of_their_mean_size": 6.5}}}]}